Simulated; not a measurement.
{"formula": "GaSe", "space_group": "P-6m2", "property": "Bader charges", "method": {"name": "r²SCAN+rVV10, with Bader's analysis of the density", "program": "our DFT code", "known_error": "In our tests on over 100 crystals, our DFT code's and VASP's mean charges of an element differed by 0.01 e in the median, and by about 0.3 e at most, in perchlorates, where our DFT code's match a calculation with all the electrons."}, "notes": ["A Bader charge is not an oxidation state: in a salt it's usually smaller, and in an alloy it also counts how the atoms share the space.", "Our own script averages the atoms' charges, and gives any maximum of the density on a bond between two like atoms of a non-metal or metalloid to those atoms.", "The remaining notes are on the crystal's structure and ground state.", "The gap in r²SCAN+rVV10 is typically 20 to 30% too narrow, by our tests."], "values": {"mean_charges_e": {"Ga": 0.73, "Se": -0.73}, "mean_basin_volumes_Å3": {"Ga": 17.2, "Se": 31.8}}, "structure": {"cell": {"a": 3.755, "c": 16.064}, "sites": [["Ga", "2g", 0, 0, 0.0757], ["Ga", "2h", "1/3", "2/3", 0.4243], ["Se", "2g", 0, 0, 0.3523], ["Se", "2i", "2/3", "1/3", 0.1477]], "relaxed_in": "r²SCAN+rVV10", "starting_structure": "a measured one from the Crystallography Open Database"}, "ground_state": {"method": "r²SCAN+rVV10", "program": "our DFT code", "energy_above_hull_meV_per_atom": 0, "magnetic_order": "none"}, "run_times": {"this_property": ["Our DFT code, r²SCAN+rVV10 single point with Bader charges (8 atoms, 300 k-points): 11 s on 4 vCPUs (AMD EPYC)."]}}